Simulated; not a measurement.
{"formula": "MnTe5", "space_group": "Cmmm", "property": "relaxed structure and formation energy", "method": {"name": "r²SCAN+rVV10", "program": "dft", "known_error": "On layered crystals in our tests, it missed measured formation enthalpies by 0.08 eV per atom and volumes by 1.9% on average. Its competing phases and elements may have used any of our builds. Put on one zero, their energies agreed within 0.13 meV per atom in nine of ten, but about one magnetic run in fifty ended in another state."}, "notes": ["A learned potential took the relaxation's first steps, and DFT finished it. No distortion of lower symmetry was looked for, except any that an order of spins or orbitals brings, so the crystal may be unstable against one.", "The values with spin–orbit coupling rest on a further run, with no atom moved and the spins started along c. All the others leave it out.", "The hull is built from a list of measured and predicted phases of these elements, in the same method. Most of those were relaxed by a learned potential and then loosely by DFT, which in a few left the potential's cell as it was.", "In our tests the cohesive energies of 22 transition metals missed by 0.4 eV per atom on average, and a compound carries its elements' errors in proportion.", "The states at the Fermi level are averaged over about 0.1 eV.", "A label such as Te1 counts that element's sites, in the structure's order.", "The formation energy is relative to antiferromagnetic δ-Mn (lower in r²SCAN+rVV10 than its usual form) and trigonal Te.", "Our list of phases has no other structure of this formula, so none was compared.", "r²SCAN+rVV10 can give a metal moments that are too large, or that the real one lacks, and can choose the wrong order."], "caution": "Some of these results are doubtful; see the notes after them.", "structure": {"cell": {"a": 4.103, "b": 14.652, "c": 6.112}, "sites": [["Mn", "2a", 0, 0, 0], ["Te", "2d", 0, 0, 0.5], ["Te", "4i", 0, 0.3683, 0], ["Te", "4j", 0, 0.3501, 0.5]], "relaxed_in": "r²SCAN+rVV10", "before_relaxation": {"source": "a calculated one from the Alexandria database", "space_group": "Cmmm", "cell": {"a": 4.119, "b": 14.971, "c": 6.148}, "sites": [["Mn", "2a", 0, 0, 0], ["Te", "2d", 0, 0, 0.5], ["Te", "4i", 0, 0.3718, 0], ["Te", "4j", 0, 0.3526, 0.5]]}}, "values": {"formation_energy_eV_per_atom": -0.149, "energy_above_hull_meV_per_atom": 56, "cohesive_energy_eV_per_atom": 2.81, "band_gap_eV": 0.0, "states_at_fermi_level_per_eV_per_atom": 0.26, "unenhanced_sommerfeld_coefficient_mJ_per_K2_per_mol_of_atoms": 0.62, "density_g_per_cm3": 6.26, "volume_Å3_per_atom": 30.62, "magnetic_order": "antiferromagnetic", "kind_of_order_is_decided_in_this_method": true, "net_moment_μB_per_formula_unit": 0.0, "formation_energy_with_spin_orbit_eV_per_atom": -0.144, "band_gap_with_spin_orbit_eV": 0.0, "states_at_fermi_level_with_spin_orbit_per_eV_per_atom": 0.29, "dimensions_of_bonding": 2, "is_polar": false, "nearest_neighbours_Å": {"Mn–Te": 2.82, "Te–Te": 3.01}, "neighbours": {"Mn": "6 Te (4 at 2.82 and 2 at 3.06 Å) [MnTe₆ octahedron, angles 86 to 94°]", "Te1": "4 Te at 3.01 Å and 2 Mn at 3.06 Å", "Te2": "2 Mn at 2.82 Å and 2 Te at 3.07 Å", "Te3": "4 Te (2 at 3.01 and 2 at 3.07 Å)"}, "lowest_mixture_of_other_formulas": [{"formula": "MnTe2", "space_group": "P-3m1", "share_of_atoms": 0.5, "formation_energy_eV_per_atom": -0.41, "structure_is_by_analogy": true}, {"formula": "Te", "share_of_atoms": 0.5}], "energy_above_that_mixture_meV_per_atom": 56}, "notes_on_the_results": {"notes": ["In a separate calculation of its elastic constants at 0 K, a strain lowered the structure's energy, so it came out mechanically unstable. These values are for it undistorted.", "Through its 6 Te, Mn shares edges with 2 Mn, and corners with 2 Mn (Mn–Te–Mn 180°).", "The strongest bonds, judged by their lengths, form layers, and the shortest contact between those is Te–Te at 3.58 Å.", "The MnTe₂ in the mixture lies 5 meV per atom below a measured form, which is in space group Pa-3 (COD 1011352).", "Its electrons could fill whole bands, but these overlap the next by at least 1.79 eV."]}, "run_times": {"relaxation_and_ground_state": ["The learned potential PET-OMat, first guess at the structure, which DFT may not use (6 atoms): 7 s on 4 vCPUs (AMD EPYC).", "r²SCAN+rVV10 single point (6 atoms, 48 k-points, spin-polarised): 10 s on 4 vCPUs (Intel Xeon 6975P-C).", "r²SCAN+rVV10 relaxation, 2 runs (6 atoms, spin-polarised): 33 s (200 k-points, 9 steps) and 88 s (480 k-points, 6 steps) on 4 vCPUs.", "r²SCAN+rVV10 relaxation, 2 runs (6 atoms, spin-polarised): 10 s (216 k-points, 8 steps) and 20 s (576 k-points, 7 steps) on 16 vCPUs (AMD EPYC).", "r²SCAN+rVV10 single point, 7 runs (spin-polarised, light settings): from 9 s (6 atoms, 192 k-points) to 23 s (12 atoms, 96 k-points) on 4 vCPUs, summing to 1.7 min.", "r²SCAN+rVV10 relaxation (12 atoms, 288 k-points, spin-polarised, 6 steps): 5 s on one H100 GPU.", "r²SCAN+rVV10 single point with band energies (12 atoms, 288 k-points, bands at 150 k-points, spin-polarised): 49 s on 16 vCPUs (AMD EPYC).", "r²SCAN+rVV10 single point with density of states (12 atoms, 81 k-points, 648-point k-mesh for the density of states, spin-polarised): 18 s on 16 vCPUs (AMD EPYC).", "r²SCAN+rVV10+SOC single point with density of states (12 atoms, 81 k-points, 648-point k-mesh for the density of states): 89 s on 16 vCPUs (AMD EPYC).", "Together these used 66 vCPU-minutes and 5 s of an H100."]}}